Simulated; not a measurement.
{"defect": "N in place of Si", "place": "2.4 Å into the Si₀.₇₅Ge₀.₂₅ from interface 1, the (001) interface of Si₀.₇₅Ge₀.₂₅ under Si", "stack": "Si₀.₇₅Ge₀.₂₅ on Si(001)", "series": ["an impurity on one Si site of Si₀.₇₅Ge₀.₂₅ (at atom Si102) in a stack of Si₀.₇₅Ge₀.₂₅ on Si(001), by its element", "N on the Si site of Si₀.₇₅Ge₀.₂₅ in a stack of Si₀.₇₅Ge₀.₂₅ on Si(001), by its depth at interface 1, the (001) interface of Si₀.₇₅Ge₀.₂₅ under Si"], "model": "The clean cell has 240 atoms and is 12.2 × 12.2 Å in the plane. It repeats 17 Å of Si₀.₇₅Ge₀.₂₅ and 16 Å of Si, with no vacuum. The cell is a coherent (001) superlattice of 17 Å of Si₀.₇₅Ge₀.₂₅ and 16 Å of Si, with Si's r²SCAN lattice constant in the plane (a = 5.444 Å). The Si₀.₇₅Ge₀.₂₅ is compressed by 0.9%. The alloy is quasi-random, with nearly its mean composition in each plane, and its band edges are those of a small cell that was chosen to match larger random ones'. It was built from the ideal lattices, and r²SCAN relaxed its atoms and, with the alloy ordered, its period.", "method": "Plane-wave PAW DFT in our DFT code, with waves that fade out about a cutoff of 510 eV and end at 561, the one k-point (¼, ¼, ¼) and 0.01 eV of Gaussian smearing. The meta-GGA r²SCAN and the screened hybrid HSE06 each relaxed all the atoms, at a fixed lattice. The learned potential PET-MAD, which knows no charge, relaxed 46 starts near this site and proposed 12 forms. Rough neutral single points, and then the relaxed states' orbitals, suggested which charges could be stable with the Fermi level between about -0.2 and 1.2 eV on HSE06's scale below. No charge past ±4 was tried, nor past ±2 in a cell that differs from the clean one only by an O atom or an added H. r²SCAN relaxed the likeliest forms, and some that were built by rule, with the charge +1, 0 or −1. In each charge that it held, it also relaxed any new form among the lowest two that another learned potential found from those forms and 32 or more distortions. That search had two rounds, whose starts and forms are counted together, repeats included. The second had more and other distortions, and handed up to twice as many forms to r²SCAN. HSE06 relaxed the lowest of them and further starts, with the charge +1, 0 or −1. Each charge's lowest state was then solved again, in every functional, with a free spin and a search for lower electronic states. A charge counts only if it stays at the defect. Its periodic images are removed by this study's own solution of Komsa and Pasquarello's model, with a Gaussian charge and a fitted dipole between layers of calculated permittivity, lined up at the far atoms. As a check, HSE06 relaxed each state again in a cell of twice the area, without that search. A layer's band edges are calculated apart, in the same functional on a k-mesh, and lined up by the potential at its inner atoms. They are the bulk material's, and lack a thin layer's confinement, though a monolayer's are those of the lone sheet. A crystal's have r²SCAN's shift from spin–orbit coupling, which nothing else has, and a glass's lie in the tails of its bands. No energy has vibrations or temperature.", "known_errors": "Against 10 measured levels of dangling bonds at Si and SiC under SiO₂, HSE06 was 0.58 eV off on average (28% of the gap). That failed our check, as it did no better between like cases than predicting no change. On Si its +1/0 levels were on average 0.31 eV too low (28%), and its 0/−1 levels 0.13 eV too high (12%). On SiC those of a C adatom over a second-layer C, which may not be the measured centre, were 2.01 eV too high (62%). Against 46 measured levels of main-group defects in bulk crystals, placed in the middle of such stacks' channels, HSE06 gave a value for 43, and was 0.13 eV off on average (7% of the gap). That missed our marks, but beat predicting no change between like cases. Against 24 measured levels of transition metals placed likewise, HSE06 was 0.18 eV off on average (13% of the gap). That passed our check. Against 7 measured valence offsets of heterojunctions, HSE06 was 0.12 eV off on average (23% of their size). That missed our marks, but beat predicting no change between like cases. HSE06's isotropic hyperfine couplings were a median of 22% from 9 measured ones. That missed our marks, but beat predicting no change between like cases. This stack's HSE06 barrier for holes from Si₀.₇₅Ge₀.₂₅ into Si, as a mean over its interfaces, is 0.04 eV (21%) over the median of 4 laboratories' measurements. A 4×4 k-mesh moved r²SCAN's formation energies of seven defects by up to 0.03 eV (about 1%) in a stack on Si that is 12 Å wide, and a Si vacancy's by 0.18 eV (about 5%) in one of 11 Å. The search for forms had one round unless the method says two, and it can miss a lower one, above all in a glass. After one round, a harder search put some charge over 0.1 eV lower in r²SCAN in 18 of 70 random defects, by 0.55 eV on average (19% of those formation energies) and up to 1.3. After two, a third round did so in 8 of 50 others, by 0.47 eV on average (23% of those formation energies) and up to 1.0. A state with fewer than two unpaired electrons had our DFT code's light search for lower electronic states, and its standard one lowered none of 180 such states. In 139 defects, VASP's r²SCAN levels on the same structures differed by 0.02 eV on average (0.8% of the first layer's HSE06 gap).", "conventions": "Edges, levels and orbitals count from each functional's own valence edge of Si₀.₇₅Ge₀.₂₅, where that layer comes nearest to the defect. A formation energy has the Fermi level there, and exchanges atoms with N₂ molecules and Si. A solid element has its r²SCAN structure, a dense k-mesh, and no spin unless it's Cr, Mn, Fe, Co or Ni. Atoms keep their numbers in the clean stack. The near atoms' places count from the defect's centre, with z across the layers. Each is at its periodic image nearest that, so a bond may cross the cell's edge. An IAO charge is an atom's charge in our DFT code's intrinsic atomic orbitals. A distortion includes any shift of whole layers against each other, which so small a cell can exaggerate.", "the_site_in_the_clean_stack_in_HSE06": {"atoms": [{"atom": "Si102", "bonds_angstrom": ["Si 2.354", "Si 2.360", "Si 2.360", "Si 2.360"], "bond_angles_degrees": [107.9, 108.9, 109.3, 110.1, 110.3, 110.4], "iao_charge": 0.0}]}, "band_edges_eV": {"HSE06": {"Si₀.₇₅Ge₀.₂₅": {"valence": 0.0, "conduction": 0.91}, "Si": {"valence": -0.26, "conduction": 0.86}}, "HISS": {"Si₀.₇₅Ge₀.₂₅": {"valence": 0.0, "conduction": 1.17}, "Si": {"valence": -0.28, "conduction": 1.12}}, "TASK": {"Si₀.₇₅Ge₀.₂₅": {"valence": 0.0, "conduction": 0.83}, "Si": {"valence": -0.25, "conduction": 0.76}}, "r²SCAN": {"Si₀.₇₅Ge₀.₂₅": {"valence": 0.0, "conduction": 0.57}, "Si": {"valence": -0.24, "conduction": 0.52}}, "G₀W₀ from HSE06, in the bulk crystal, on HSE06's scale, with no like correction to the defect's levels": {"known_error": "G₀W₀'s edges aren't shown to be better than the hybrids'. It has no vertex terms or vibrations, its gap of Si is 1.41 eV, or 26% over the 1.12 measured at room temperature, and a start from r²SCAN made seven crystals' gaps 6 to 15% narrower.", "Si₀.₇₅Ge₀.₂₅": {"valence": -0.55, "conduction": 0.62}, "Si": {"valence": -0.81, "conduction": 0.6}}}, "lowest held charges as the Fermi level rises through the gap of Si₀.₇₅Ge₀.₂₅": {"HSE06": ["+1", "0", "−1"], "HISS": ["+1", "0", "−1"], "TASK": ["0", "−1"], "r²SCAN": ["0", "−1"]}, "charge_transition_levels": [{"charges": "+1/0", "eV": {"HSE06": 0.16, "HISS": 0.18, "TASK": -0.11, "r²SCAN": -0.1}, "against Si₀.₇₅Ge₀.₂₅": {"in the gap": ["HSE06", "HISS"], "under the valence edge": ["TASK", "r²SCAN"]}, "in_HSE06": {"both_charges_can_be_the_lowest": true, "mass_weighted_distortion_angstrom_root_u": 5.4, "note": "The two charges differ in their bonds, so the distortion and any relaxation energy include that rebonding, which may have a barrier.", "from the edges of Si₀.₇₅Ge₀.₂₅, eV": {"over_valence": 0.16, "under_conduction": 0.75}, "from the edges of Si, eV": {"over_valence": 0.42, "under_conduction": 0.7}, "at the fixed atoms of charge +1": {"vertical_level_eV": 0.48, "relaxation_energy_eV": 0.32}, "eV in a cell of twice the area": 0.16}}, {"charges": "0/−1", "eV": {"HSE06": 0.6, "HISS": 0.89, "TASK": 0.51, "r²SCAN": 0.38}, "against Si₀.₇₅Ge₀.₂₅": {"in the gap": ["HSE06", "HISS", "TASK", "r²SCAN"]}, "in_HSE06": {"both_charges_can_be_the_lowest": true, "mass_weighted_distortion_angstrom_root_u": 2.3, "from the edges of Si₀.₇₅Ge₀.₂₅, eV": {"over_valence": 0.6, "under_conduction": 0.32}, "from the edges of Si, eV": {"over_valence": 0.86, "under_conduction": 0.27}, "at the fixed atoms of charge 0": {"vertical_level_eV": 0.79, "relaxation_energy_eV": 0.19}, "at the fixed atoms of charge −1": {"vertical_level_eV": 0.3, "relaxation_energy_eV": 0.29}, "eV in a cell of twice the area": 0.6}}], "U = E(q+1) + E(q−1) − 2E(q), in eV, by q": {"0": {"HSE06": 0.43, "HISS": 0.71, "TASK": 0.62, "r²SCAN": 0.49}}, "charge_states": [{"charge": "+1", "formation_energy_eV": {"HSE06": 1.54, "HISS": 1.66, "r²SCAN": 1.53}, "in_HSE06": {"net_spin_moment_mu_B": 0, "atoms": [{"atom": "N241", "bonds_angstrom": {"Si117": 2.004, "Si97": 2.015, "Si92": 2.015, "Si112": 2.016}, "bond_angles_degrees": [108.3, 108.9, 109.4, 109.8, 110.1, 110.2], "iao_charge": -0.79}], "new_bonds_angstrom": {"Si92–N241": 2.02, "Si97–N241": 2.01, "Si112–N241": 2.02, "Si117–N241": 2.0}, "largest_move_of_a_host_atom_angstrom": {"within 5 Å": 0.35, "beyond": 0.09}, "localised_orbitals": [{"eV": 0.48, "spin": "both", "filling": 0.0, "share_on_the_near_atoms": 0.62, "largest_shares": {"Si92": 0.08, "N241": 0.08, "Si97": 0.08, "Si112": 0.08}}], "included_correction_for_periodic_images_eV": 0.06, "near_atoms_angstrom": {"N241": [-0.16, 0.45, 0.36], "Si97": [1.4, 0.96, -0.81], "Si92": [-1.71, -0.07, -0.82], "Si117": [0.36, -1.08, 1.54], "Si112": [-0.68, 2.01, 1.53], "Ge106": [1.04, -3.09, 0.32], "Si87": [2.19, -0.75, -2.33], "Si81": [-1.32, -1.91, -2.33], "Si82": [1.01, 2.79, -2.3], "Si109": [-3.66, -0.76, 0.38], "Si107": [3.37, 1.66, 0.38], "Si90": [-2.54, 1.63, -2.29], "Si127": [2.21, -0.69, 3.01], "Si121": [-1.33, -1.9, 3.03], "Si96": [-0.8, -3.79, -1.03], "Si94": [2.94, -2.56, -1.05], "Si77": [0.45, -1.39, -3.78]}}, "change of HSE06's formation energy in a cell of twice the area, eV": 0.01, "higher_forms_without_the_electronic_search": {"HSE06": [{"eV_higher": 0.19, "net_spin_moment_mu_B": 0, "new_bonds_angstrom": {"Si97–N241": 1.86, "Si112–N241": 1.86, "Si117–N241": 1.85}}], "r²SCAN": [{"eV_higher": 0.12, "net_spin_moment_mu_B": 0, "new_bonds_angstrom": {"Si97–N241": 1.86, "Si112–N241": 1.86, "Si117–N241": 1.86}}, {"eV_higher": 0.16, "net_spin_moment_mu_B": 0, "new_bonds_angstrom": {"Si92–N241": 1.87, "Si97–N241": 1.87, "Si117–N241": 1.86}}, {"eV_higher": 0.8, "net_spin_moment_mu_B": 0, "new_bonds_angstrom": {"Si92–Si97": 2.46, "Si97–N241": 1.81, "Si112–N241": 1.81, "Si117–N241": 1.81}, "broken_bonds_angstrom": {"Si97–Si107": 3.57}}, {"eV_higher": 0.85, "net_spin_moment_mu_B": 0, "new_bonds_angstrom": {"Si97–Si112": 2.49, "Si110–N241": 1.81, "Si112–Si117": 2.47, "Si112–N241": 1.8, "Si130–N241": 1.81}, "broken_bonds_angstrom": {"Si110–Si112": 3.07, "Si112–Si130": 3.06}}, {"eV_higher": 0.9, "net_spin_moment_mu_B": 0, "new_bonds_angstrom": {"Si92–N241": 1.81, "Si97–N241": 1.81, "Si112–Si117": 2.45, "Si112–N241": 1.81}, "broken_bonds_angstrom": {"Si110–Si112": 3.6}}]}}, {"charge": "0", "formation_energy_eV": {"HSE06": 1.7, "HISS": 1.84, "r²SCAN": 1.43}, "in_HSE06": {"net_spin_moment_mu_B": 1, "atoms": [{"atom": "N241", "bonds_angstrom": {"Si97": 1.834, "Si92": 1.836, "Si117": 1.837}, "bond_angles_degrees": [118.0, 118.6, 118.7], "iao_charge": -0.95}, {"atom": "Si112", "bonds_angstrom": {"Si130": 2.313, "Si110": 2.32, "Si122": 2.324}, "bond_angles_degrees": [111.4, 112.3, 112.7], "iao_charge": -0.04, "iao_charge_in_the_clean_stack": 0.0}], "new_bonds_angstrom": {"Si92–N241": 1.84, "Si97–N241": 1.83, "Si117–N241": 1.84}, "largest_move_of_a_host_atom_angstrom": {"within 5 Å": 0.42, "beyond": 0.14}, "hirshfeld_spins": {"Si112": 0.48}, "hyperfine_couplings_MHz": [{"atom": "Si112", "isotope": "Si-29", "isotropic": -250.7, "principal_values": [-378.6, -186.8, -186.6]}, {"atom": "Si140", "isotope": "Si-29", "isotropic": -30.0, "principal_values": [-38.8, -26.2, -25.1]}, {"atom": "N241", "isotope": "N-14", "isotropic": 28.8, "principal_values": [26.1, 26.1, 34.4]}, {"atom": "Si110", "isotope": "Si-29", "isotropic": 8.8, "principal_values": [5.6, 9.6, 11.1]}], "included_correction_for_periodic_images_eV": 0.0, "near_atoms_angstrom": {"N241": [0.0, 0.0, 0.0], "Si97": [1.4, 0.79, -0.88], "Si92": [-1.6, -0.2, -0.88], "Si117": [0.39, -1.14, 1.39], "Si112": [-0.82, 2.4, 1.86], "Ge106": [1.08, -3.18, 0.32], "Si81": [-1.33, -1.99, -2.4], "Si87": [2.26, -0.81, -2.41], "Si82": [1.01, 2.71, -2.27], "Si109": [-3.6, -0.72, 0.36], "Si107": [3.32, 1.61, 0.36], "Si90": [-2.5, 1.58, -2.26], "Si127": [2.18, -0.67, 2.95], "Si121": [-1.31, -1.84, 2.98], "Si96": [-0.78, -3.83, -1.04], "Si94": [2.96, -2.6, -1.07], "Si77": [0.47, -1.43, -3.81], "Si110": [-1.44, 4.09, 0.4], "Si122": [1.05, 2.96, 3.12], "Si130": [-2.6, 1.73, 3.17]}}, "change of HSE06's formation energy in a cell of twice the area, eV": 0.01, "higher_forms_without_the_electronic_search": {"HSE06": [{"eV_higher": 0.29, "net_spin_moment_mu_B": 1, "new_bonds_angstrom": {"Si92–N241": 2.02, "Si97–N241": 2.02, "Si112–N241": 2.02, "Si117–N241": 2.0}}], "r²SCAN": [{"eV_higher": 0.08, "net_spin_moment_mu_B": 1, "new_bonds_angstrom": {"Si92–N241": 1.84, "Si97–N241": 1.84, "Si112–N241": 1.85}}, {"eV_higher": 0.27, "net_spin_moment_mu_B": 1, "new_bonds_angstrom": {"Si92–N241": 2.03, "Si97–N241": 2.03, "Si112–N241": 2.03, "Si117–N241": 2.01}}]}}, {"charge": "−1", "formation_energy_eV": {"HSE06": 2.3, "HISS": 2.73, "r²SCAN": 1.81}, "in_HSE06": {"net_spin_moment_mu_B": 0, "atoms": [{"atom": "N241", "bonds_angstrom": {"Si97": 1.811, "Si92": 1.814, "Si117": 1.825}, "bond_angles_degrees": [119.2, 119.5, 121.1], "iao_charge": -0.99}], "new_bonds_angstrom": {"Si92–N241": 1.81, "Si97–N241": 1.81, "Si117–N241": 1.83}, "largest_move_of_a_host_atom_angstrom": {"within 5 Å": 0.44, "beyond": 0.16}, "localised_orbitals": [{"eV": 0.25, "spin": "both", "filling": 1.0, "share_on_the_near_atoms": 0.52, "largest_shares": {"Si112": 0.35, "N241": 0.08}}], "included_correction_for_periodic_images_eV": 0.03, "near_atoms_angstrom": {"N241": [0.06, -0.15, -0.14], "Si117": [0.38, -1.12, 1.37], "Si92": [-1.59, -0.22, -0.91], "Si97": [1.42, 0.76, -0.92], "Si112": [-0.75, 2.16, 1.74], "Ge106": [1.08, -3.18, 0.33], "Si81": [-1.33, -2.02, -2.42], "Si87": [2.28, -0.83, -2.43], "Si82": [1.01, 2.7, -2.26], "Si109": [-3.58, -0.71, 0.36], "Si107": [3.3, 1.61, 0.36], "Si90": [-2.49, 1.57, -2.25], "Si127": [2.16, -0.66, 2.95], "Si121": [-1.3, -1.82, 2.97], "Si96": [-0.78, -3.83, -1.04], "Si94": [2.96, -2.6, -1.06], "Si77": [0.47, -1.45, -3.81]}}, "change of HSE06's formation energy in a cell of twice the area, eV": 0.01, "higher_forms_without_the_electronic_search": {"r²SCAN": [{"eV_higher": 0.11, "net_spin_moment_mu_B": 0, "new_bonds_angstrom": {"Si92–N241": 1.82, "Si97–N241": 1.82, "Si112–N241": 1.84}}, {"eV_higher": 0.38, "net_spin_moment_mu_B": 0, "new_bonds_angstrom": {"Si92–N241": 2.03, "Si97–N241": 2.03, "Si112–N241": 2.04, "Si117–N241": 2.01}}]}}], "agreement_of_the_functionals": {"formation_energies_of_one_sign": "3 of 3"}, "run_times": ["r²SCAN relaxation in our DFT code (240 atoms): 38 s on 16 vCPUs (AMD EPYC).", "search of the defect's forms with the learned potential PET-MAD, 2 runs (240 atoms): 180 to 183 s each on 16 vCPUs (AMD EPYC, Intel Xeon).", "r²SCAN single point with a search for lower states in our DFT code (240 atoms): 121 s on 16 vCPUs (AMD EPYC).", "r²SCAN rough single points on the proposed forms in our DFT code, 4 runs (240 atoms): 74 to 168 s each on 16 vCPUs (AMD EPYC 9755, Intel Xeon Platinum 8488C).", "r²SCAN relaxation in our DFT code, 22 runs (240 atoms): 9 to 22 s each on one H100.", "relaxations with a learned potential, and not DFT, 6 runs (240 atoms): 5 to 13 s each on one shared H100.", "r²SCAN single point with a search for lower states in our DFT code, 3 runs (240 atoms): 12 to 14 s each on one H100.", "HSE06 relaxation in our DFT code, 2 runs (240 to 480 atoms): 15 to 34 s each on one H200.", "HSE06 single point with a search for lower states in our DFT code (240 atoms): 36 s on one H200.", "HSE06 relaxation in our DFT code, 8 runs (240 to 480 atoms): 16 to 60 s each on one H100.", "HSE06 single point with a search for lower states in our DFT code, 6 runs (240 atoms): 37 to 54 s each on one H100.", "HISS single point with a search for lower states in our DFT code, 3 runs (240 atoms): 56 to 68 s each on one H100.", "HISS single point with a search for lower states in our DFT code (240 atoms): 59 s on one H200.", "TASK single point with a search for lower states in our DFT code, 3 runs (240 atoms): 14 to 21 s each on one H100.", "TASK single point with a search for lower states in our DFT code (240 atoms): 140 s on 16 vCPUs (AMD EPYC)."]}